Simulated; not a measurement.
{"step": "Ni(CH2CHCH2)(Cp)* → Ni(Cp)* + CH2CHCH2*", "covered_by": "Cl*, 4 in the cell, or 3.8 a nm²", "abbreviations": {"Cp": "cyclopentadienyl, C5H5"}, "face": "δ-Ni₂Si(100)", "about": "Part of a network of reactions for the thermal atomic layer deposition of Ni2Si on itself. The slab was cut from the crystal at rev-vdW-DF2's lattice (a = 5.016, b = 3.715, c = 7.040 Å), and is 6.9 Å thick, with its lowest 44% of atoms held and Ni outermost. In rev-vdW-DF2 it had the lowest surface energy, by only 1 to 3%, of 57 endings of 9 low-index faces that aren't polar, each in its smallest cell, at chemical potentials midway between those of the film's equilibria with its two neighbouring solids. In rev-vdW-DF2's tests of this slab with Cl, CO and an adatom, a finer k-mesh than the energies' moved an energy of adsorption by up to 0.007 eV (0.5%), a wider cell (where the site was the same) by 0.009 eV (0.7%), and more held layers by 0.07 eV (5.0%), where the percentages are of those energies' mean size. The film is taken to be this form of the crystal, though it may grow in another, or be amorphous.", "method": "Plane-wave PAW DFT in our DFT code. rev-vdW-DF2 made the structures and vibrations, from starts that learned potentials proposed, and r²SCAN+rVV10, optB88-vdW and RPBE are single points on those structures. optB88-vdW is close kin to rev-vdW-DF2, so their agreement shows little. RPBE has no dispersion, so it binds large fragments too weakly, to the slab and to each other. A star marks what is adsorbed. Energies are electronic, with no zero-point energy unless they say so. PET-MAD ran with D3 dispersion. The slab is Ni48Si24, with its lowest 32 atoms held, in a cell of 1.05 nm² by 25 Å, with a dipole correction. Its k-mesh is 2×2 shifted for structures and 3×3 for energies, which are extrapolated from a Gaussian smearing of 0.2 eV. Each energy had a search for lower electronic states. rev-vdW-DF2's also tested for a magnet, and the other methods have spin only where it found one. In a bond or a structure the slab's atoms are marked (s) and the layer's (l), and z is from the slab's highest atom under the layer alone. Atoms count as bonded within 1.22 times the sum of their covalent radii plus 0.1 Å, and hollows of different stacking aren't told apart. Wavenumbers are with the slab held still, so by the reduced mass the stretch of a bond to one of its atoms is too low, by up to about half where that atom is much the lighter. The layer is held still too, so the stretch of a heavy atom's bond to one of its light atoms can be several times too low. The layer's copies are spectators, and whatever the equation names is added to them. Every structure has that same count, which stay whole on the slab but are arranged anew, and its energy is taken against the layer alone, as its own search arranged it, which needn't be the lowest way. What is added can squeeze the spectators into the rest of a small cell, which can cost more than on a wide face at this coverage. Only a metal atom that is added, bare or in a complex, may bond to spectators, and not if one of its ligands is their like. Any other bond to one counts as another species, and so as another step. Whether such a layer would form, or last at a process's temperature, isn't tested here. Each reactant and product is at its lowest found, in a cell of its own with the whole layer. But Ni(CH2CHCH2)(Cp)* was sought by landing the free molecule, so a lower form may lie behind a barrier. A path may pass through such a form, and the values still count from the given one.", "the_layer_alone_in_rev-vdW-DF2": {"copies_by_their_bonds": {"Cl to 2 Ni": 4}}, "search": "The learned potential PET-MAD began 32 scans, tried tops in 144 further arrangements of the spectators, and refined the lowest. DFT tried 3 of its lowest paths, and a lower one may exist. Moves between sites, of the spectators too, are taken to be faster than the step.", "known_errors": ["Against 15 barriers of small molecules on Ru, Rh, Ir and NiAl, derived from measurements (three are those of functionals that match molecular beams, one of them RPBE), the mean absolute error was 0.41 eV (46% of the mean size) in rev-vdW-DF2, 0.50 (55%) in r²SCAN+rVV10, 0.35 (39%) in optB88-vdW and 0.16 (18%) in RPBE. On average rev-vdW-DF2 put the 7 from the gas 0.56 eV (77%) too low, the 5 splittings on the surface 0.29 eV (31%) too low and the 3 recombinations 0.28 eV (22%) too high. In rev-vdW-DF2, 29 differences between them of over 0.2 eV (0.87 on average) were 58% off, and 86% had the right sign. So rev-vdW-DF2 missed our pass mark (0.2 eV and 25%, with differences under 50% off and 85% right in sign). RPBE met it. Trends between faces are barely tested. No measured case had a halogen, a precursor or a large ligand, or was on Mo or a silicide.", "In all 26 whole reactions that were checked against tabulated enthalpies (of metal halides, carbonyls and RuO₄), all four methods put the way from the gaseous precursor to the film too far uphill, by a mean 1.6 to 1.9 eV a molecule (47% to 57% of the mean size). Their spread doesn't show this error, and how it's shared among the steps is unknown.", "That check is of clean faces. Among spectators only two values were checked, water's binding among O on Ru and CO's barrier to burning among O on Rh (with 0.44 of a layer, against the measured 0.5), and the mean absolute error was 0.18 eV (20% of the mean size) in rev-vdW-DF2, 0.33 (37%) in r²SCAN+rVV10, 0.18 (21%) in optB88-vdW and 0.27 (30%) in RPBE. These are too few for a pass.", "A lower arrangement may exist. A fragment that is no step's reactant has seldom had such a start.", "Of 161 random states and tops on covered faces, a search twice as long from another seed found one lower by over 0.1 eV for 29 (18%), by 1.12 eV at most, and only a higher one for 25. It found one for 1 of the 2 that had none.", "In 14 random cases with no spin in the narrower cells, VASP's r²SCAN+rVV10 gave the saddles' heights over their two ends within 0.008 eV of this program's on average (1.0% of their mean size), and 0.04 eV at worst."], "outcome": "The top is a saddle that was converged on DFT's forces, with a negative curvature along its mode. DFT relaxations from its two sides gave the structures before and after it. Those could stop at 0.05 eV/Å, so either may be a shelf and no true minimum.", "top_above_the_reactants_eV": {"covered": {"rev-vdW-DF2": 0.53, "r²SCAN+rVV10": 0.65, "optB88-vdW": 0.41, "RPBE": 0.28, "range": "0.37 eV, 79% of their mean size (0.24 eV without RPBE)"}, "clean": {"rev-vdW-DF2": 0.18, "r²SCAN+rVV10": 0.22, "optB88-vdW": 0.14, "RPBE": 0.14}}, "top_above_the_free_molecule_eV": {"covered": {"rev-vdW-DF2": -1.8, "r²SCAN+rVV10": -2.08, "optB88-vdW": -1.88, "RPBE": 0.55, "range": "2.63 eV, 167% of their mean size (0.28 eV without RPBE)", "signs": "differ, but only by RPBE's"}, "clean": {"rev-vdW-DF2": -3.07, "r²SCAN+rVV10": -3.35, "optB88-vdW": -2.96, "RPBE": -1.15}}, "rise_of_the_top_from_the_clean_face_eV": {"rev-vdW-DF2": 1.27, "r²SCAN+rVV10": 1.27, "optB88-vdW": 1.08, "RPBE": 1.7, "range": "0.62 eV, 47% of their mean size (0.19 eV without RPBE)", "signs": "agree"}, "entrance": "PET-MAD pressed the molecule through the layer onto the slab and lifted it off in several ways, and DFT relaxed only the highest point of the lowest one or two, with the height of its centre held and springs that keep its bonds from stretching far, which can raise it. A point whose layer then moved by over 0.8 Å is passed over, so the easiest way in may be lower. It lay 3.0 Å from the slab, and at -0.37 eV against the free molecule in rev-vdW-DF2. So no clear barrier over the gas was seen, but the potential may hide one further in.", "rates": {"about": "By transition-state theory, at kT/h over the highest in free energy of the top and the two sides, with no tunnelling, diffusion or count of equivalent paths. Where two fragments meet, a constant is per site, and is to be multiplied by both coverages. The adsorbate's atoms vibrate harmonically on a rigid slab, with imaginary modes and those under 50 cm⁻¹ raised to that, which understates the entropy of what is loosely bound. They leave out the layer's own vibrations and the entropy of its arrangements. The products apart have no energy here, so no rise to them is counted.", "°C": [200, 300, 400], "forward": {"rev-vdW-DF2_zero_point_change_to_the_top_eV": -0.06, "rev-vdW-DF2_prefactor_over_the_top_at_300_°C_per_s": "1.8e+13", "log10_rate_constant_per_s": {"rev-vdW-DF2": [8.1, 9.1, 9.7], "r²SCAN+rVV10": [6.8, 8.0, 8.8], "optB88-vdW": [9.4, 10.1, 10.6], "RPBE": [10.8, 11.2, 11.6], "range": [4.0, 3.2, 2.8], "range_without_RPBE": [2.6, 2.1, 1.8]}}, "from_the_gas": {"about": "Of an ideal gas that is trapped at every collision, and then either leaves or takes this step, on 15 sites a nm². It assumes a free way to where the path begins, which may be a ready hole in the layer, so the real chance may be orders of magnitude lower.", "collisions_per_site_and_s_at_10_Pa": [6300.0, 5700.0, 5300.0], "log10_chance_per_collision_if_the_way_in_is_free": {"rev-vdW-DF2": [0.0, 0.0, 0.0], "r²SCAN+rVV10": [0.0, 0.0, 0.0], "optB88-vdW": [0.0, 0.0, 0.0], "RPBE": [-11.9, -10.8, -10.0], "range": [11.9, 10.8, 10.0], "range_without_RPBE": [0.0, 0.0, 0.0]}}}, "in_rev-vdW-DF2": {"apart": {"Ni(CH2CHCH2)(Cp)*": "Ni to 3 Ni and 2 Si; C to 1 Ni (×5)"}, "along_the_path": {"before": {"eV_against_the_top_on_the_structures_mesh": -0.24, "parting_Ni1–C7_Å": 2.11, "bonded": "Ni to 3 Ni and 2 Si; C to 2 Ni; C to 1 Ni (×5); Ni to a spectator's Cl"}, "top": {"eV_against_the_top_on_the_structures_mesh": 0.0, "parting_Ni1–C7_Å": 3.0, "bonded": "Ni to 4 Ni and 2 Si; C to 2 Ni; C to 1 Ni (×5); Ni to a spectator's Cl"}, "after": {"eV_against_the_top_on_the_structures_mesh": -0.09, "parting_Ni1–C7_Å": 3.84, "bonded": "Ni to 3 Ni and 2 Si; C to 2 Ni; H to 1 Ni; C to 1 Ni (×4); Ni to a spectator's Cl"}}, "at_the_top": {"bonds_to_the_slab_Å": {"Ni1–Si(s)": [2.3, 2.37], "Ni1–Ni(s)": [2.55, 2.64, 2.73, 2.74], "C2–Ni(s)": [2.07, 2.12], "C5–Ni(s)": [2.35], "C10–Ni(s)": [2.25], "C12–Ni(s)": [2.14], "C16–Ni(s)": [2.14], "C18–Ni(s)": [2.11]}, "own_bonds_Å": {"C2–H3": 1.14, "C2–C5": 1.46, "C5–C7": 1.36, "C10–C12": 1.41, "Ni1–C14": 2.02, "C12–C14": 1.47, "C14–C16": 1.46, "C10–C18": 1.47, "C16–C18": 1.41}, "bader_charge_e": -0.19, "bader_charges_e": {"Ni1": 0.2, "C2": -0.26, "C5": -0.06, "C7": -0.05, "C10": -0.11, "C12": -0.13, "C14": -0.12, "C16": -0.13, "C18": -0.12}, "work_function_eV": {"the_layer_alone": 5.83, "with_it": 4.89}, "wavenumbers_cm-1": "65i 86 99 121 126 146 169 173 179 207 230 265 314 332 378 456 569 587 627 710 727 729 748 775 779 845 867 911 931 939 961 966 998 1015 1034 1062 1085 1146 1217 1255 1269 1308 1338 1360 1394 1401 1531 2538 3005 3039 3045 3074 3082 3095 3129 3146 3162", "to_the_nearest_spectators_Å": ["Ni1–Cl(l) 2.43", "H11–Cl(l) 2.40", "H19–Cl(l) 2.51"], "structure_Å": "Ni1 0.00 0.00 0.54; C2 -0.07 -3.97 1.46; H3 -1.04 -4.47 1.78; H4 0.76 -4.69 1.60; C5 0.16 -2.72 2.19; H6 1.19 -2.50 2.48; C7 -0.86 -1.95 2.65; H8 -0.70 -1.14 3.35; H9 -1.91 -2.19 2.44; C10 2.08 2.82 1.88; H11 2.32 3.86 2.08; C12 0.82 2.22 2.04; H13 -0.09 2.71 2.40; C14 1.01 0.76 2.11; H15 0.43 0.20 2.84; C16 2.45 0.51 2.03; H17 2.93 -0.41 2.36; C18 3.10 1.76 1.87; H19 4.15 1.94 2.11; Ni(s) -0.46 -0.76 -1.85; Ni(s) 1.25 1.13 -1.49; Si(s) -0.90 1.65 -0.79; Si(s) 1.75 -1.00 -0.70; Ni(s) -2.51 -0.02 -0.55; Ni(s) 0.22 -2.63 -0.16; Ni(s) -1.45 -4.40 -0.01; Ni(s) 0.76 3.05 0.07; Ni(s) 3.24 0.71 0.05; Cl(l) -2.10 0.66 1.57; Cl(l) 3.09 5.98 1.27; Cl(l) 5.95 3.48 1.29"}}, "notes": ["On the clean face, the saddle's mode hardly changes the reacting Ni–C distance, so it's mainly another motion, such as a turn, a slide or an approach to the slab.", "In RPBE the reactant lies above the free molecule at this structure, so barriers and rates from that state mean little there."], "doubts": ["Some of these results are doubtful; see the notes after them."], "notes_on_the_results": {"doubts": ["Ni(CH2CHCH2)(Cp)* on the clean face has a ring that lies on the slab, and holds its Ni by only one carbon, so it's well on the way to splitting."]}, "run_times": ["a search for a fragment's layers with the learned potential PET-MAD (86 atoms): 2,637 s on 16 vCPUs (AMD EPYC).", "anneals by molecular dynamics, and relaxations with a learned potential, and not DFT (76 atoms): 94 s on one shared H100.", "relaxations with a learned potential, and not DFT (76 atoms): 1 s on one shared H100.", "rev-vdW-DF2 relaxation of a slab in our DFT code, 5 runs (76 atoms): 39 to 200 s each on 16 vCPUs (AMD EPYC, Intel Xeon).", "rev-vdW-DF2 single point on a slab in our DFT code, with a search for lower electronic states, 4 runs (76 to 95 atoms): 23 to 749 s each on 16 vCPUs (AMD EPYC, Intel Xeon).", "a search for a fragment's poses with the learned potential PET-MAD (91 atoms): 1,487 s on 16 vCPUs (AMD EPYC).", "a search for a step's saddles with the learned potential PET-MAD, 2 runs (91 to 95 atoms): 1,648 to 3,157 s each on 16 vCPUs (AMD EPYC, Intel Xeon).", "a search for a fragment's poses among spectators with the learned potential PET-MAD (95 atoms): 1,187 s on 16 vCPUs (AMD EPYC).", "rev-vdW-DF2 search for a saddle and its ends in our DFT code, with the learned potential PET-MAD choosing the steps (95 atoms): 1,187 s on 16 vCPUs (Intel Xeon).", "r²SCAN+rVV10 single point on a slab in our DFT code, with a search for lower electronic states, 2 runs (76 to 95 atoms): 286 to 302 s each on 16 vCPUs (Intel Xeon).", "optB88-vdW single point on a slab in our DFT code, with a search for lower electronic states, 2 runs (76 to 95 atoms): 61 s each on 16 vCPUs (AMD EPYC).", "RPBE single point on a slab in our DFT code, with a search for lower electronic states, 2 runs (76 to 95 atoms): 53 to 71 s each on 16 vCPUs (AMD EPYC, Intel Xeon).", "rev-vdW-DF2 force constants of an adsorbate by finite differences in our DFT code, 4 runs (95 atoms): 518 to 879 s each on 16 vCPUs (Intel Xeon)."]}